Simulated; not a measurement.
{"formula": "C9H9ClN4O", "space_group": "P-1", "property": "electric field gradients and quadrupole couplings", "method": {"name": "r²SCAN+rVV10", "program": "dft", "known_error": "In our tests on 74 crystals, 83 quadrupole couplings of various elements lay typically 10% from the measured ones, and within 25% four times in five, though small ones can be far off."}, "notes": ["The gradients are for atoms at rest. Vzz is the tensor's principal value of largest size. A coupling is the size of eQVzz/h, for the isotope's tabulated quadrupole moment Q (Stone, IAEA, INDC(NDS)-0833, 2021). A site's number counts its element's sites in the structure's order.", "Our tests had no ²H, and no ¹⁴N in a molecule. Where water or a CH₃, NH₃ or NH₄ group turns, a measured coupling is an average, and can be far smaller.", "The remaining notes are on the crystal's structure and ground state.", "In a crystal of molecules, the gap in r²SCAN+rVV10 was typically 35 to 45% narrower than by G₀W₀ in our tests."], "caution": "Some of these results are doubtful; see the notes after them.", "structure": {"cell": {"a": 3.844, "b": 11.478, "c": 11.678, "alpha": 116.84, "beta": 91.25, "gamma": 93.46}, "sites": [["C", "2i", 0.0447, 0.1462, 0.3319], ["C", "2i", 0.0568, 0.0858, 0.4193], ["C", "2i", 0.1204, 0.1717, 0.1546], ["C", "2i", 0.1377, 0.5973, 0.8676], ["C", "2i", 0.1569, 0.6147, 0.757], ["C", "2i", 0.2455, 0.4831, 0.865], ["C", "2i", 0.2849, 0.5185, 0.646], ["C", "2i", 0.3757, 0.3883, 0.7545], ["C", "2i", 0.3978, 0.4053, 0.6446], ["H", "2i", 0.0532, 0.8507, 0.4902], ["H", "2i", 0.0361, 0.6709, 0.9537], ["H", "2i", 0.0883, 1.0103, 0.6246], ["H", "2i", 0.1675, 0.9056, 0.0926], ["H", "2i", 0.2306, 0.4674, 0.9494], ["H", "2i", 0.3257, 0.0708, 0.4382], ["H", "2i", 0.292, 0.5327, 0.5608], ["H", "2i", 0.5027, 0.3325, 0.5584], ["H", "2i", 0.4586, 0.0141, 0.8905], ["O", "2i", 0.2116, 0.1537, 0.0478], ["N", "2i", 0.0481, 0.7283, 0.7541], ["N", "2i", 0.0946, 0.7453, 0.645], ["N", "2i", 0.1747, 0.0919, 0.2126], ["N", "2i", 0.3394, 0.9756, 0.1601], ["Cl", "2i", 0.49, 0.7529, 0.2436]], "relaxed_in": "r²SCAN+rVV10", "starting_structure": "a measured one from the Crystallography Open Database"}, "values": {"sites": {"C1": {"Vzz_1e21_V_per_m2": -2.38, "asymmetry": 0.31}, "C2": {"Vzz_1e21_V_per_m2": 1.19, "asymmetry": 0.3}, "C3": {"Vzz_1e21_V_per_m2": -1.26, "asymmetry": 0.76}, "C4": {"Vzz_1e21_V_per_m2": 2.49, "asymmetry": 0.33}, "C5": {"Vzz_1e21_V_per_m2": -3.06, "asymmetry": 0.34}, "C6": {"Vzz_1e21_V_per_m2": 2.48, "asymmetry": 0.17}, "C7": {"Vzz_1e21_V_per_m2": 2.45, "asymmetry": 0.27}, "C8": {"Vzz_1e21_V_per_m2": -3.4, "asymmetry": 0.79}, "C9": {"Vzz_1e21_V_per_m2": 2.63, "asymmetry": 0.17}, "H1": {"Vzz_1e21_V_per_m2": 2.78, "asymmetry": 0.03, "isotope": "2H", "quadrupole_coupling_size_MHz": 0.192, "highest_NQR_line_MHz": 0.146}, "H2": {"Vzz_1e21_V_per_m2": 2.87, "asymmetry": 0.07, "isotope": "2H", "quadrupole_coupling_size_MHz": 0.199, "highest_NQR_line_MHz": 0.152}, "H3": {"Vzz_1e21_V_per_m2": 2.72, "asymmetry": 0.03, "isotope": "2H", "quadrupole_coupling_size_MHz": 0.188, "highest_NQR_line_MHz": 0.142}, "H4": {"Vzz_1e21_V_per_m2": 3.22, "asymmetry": 0.19, "isotope": "2H", "quadrupole_coupling_size_MHz": 0.222, "highest_NQR_line_MHz": 0.177}, "H5": {"Vzz_1e21_V_per_m2": 2.9, "asymmetry": 0.06, "isotope": "2H", "quadrupole_coupling_size_MHz": 0.2, "highest_NQR_line_MHz": 0.153}, "H6": {"Vzz_1e21_V_per_m2": 2.8, "asymmetry": 0.04, "isotope": "2H", "quadrupole_coupling_size_MHz": 0.194, "highest_NQR_line_MHz": 0.147}, "H7": {"Vzz_1e21_V_per_m2": 2.9, "asymmetry": 0.06, "isotope": "2H", "quadrupole_coupling_size_MHz": 0.201, "highest_NQR_line_MHz": 0.153}, "H8": {"Vzz_1e21_V_per_m2": 2.84, "asymmetry": 0.07, "isotope": "2H", "quadrupole_coupling_size_MHz": 0.196, "highest_NQR_line_MHz": 0.15}, "H9": {"Vzz_1e21_V_per_m2": 3.4, "asymmetry": 0.17, "isotope": "2H", "quadrupole_coupling_size_MHz": 0.235, "highest_NQR_line_MHz": 0.186}, "O": {"Vzz_1e21_V_per_m2": -12.1, "asymmetry": 0.88, "isotope": "17O", "quadrupole_coupling_size_MHz": 7.49, "highest_NQR_line_MHz": 2.02}, "N1": {"Vzz_1e21_V_per_m2": -8.7, "asymmetry": 0.37, "isotope": "14N", "quadrupole_coupling_size_MHz": 4.3, "highest_NQR_line_MHz": 3.63}, "N2": {"Vzz_1e21_V_per_m2": 9.1, "asymmetry": 0.73, "isotope": "14N", "quadrupole_coupling_size_MHz": 4.5, "highest_NQR_line_MHz": 4.19}, "N3": {"Vzz_1e21_V_per_m2": -8.73, "asymmetry": 0.52, "isotope": "14N", "quadrupole_coupling_size_MHz": 4.31, "highest_NQR_line_MHz": 3.79}, "N4": {"Vzz_1e21_V_per_m2": -11.9, "asymmetry": 0.9, "isotope": "14N", "quadrupole_coupling_size_MHz": 5.9, "highest_NQR_line_MHz": 5.75}, "Cl": {"Vzz_1e21_V_per_m2": 34.6, "asymmetry": 0.09, "Vzz_axis": "towards a neighbouring C", "isotope": "35Cl", "quadrupole_coupling_size_MHz": 68.3, "highest_NQR_line_MHz": 34.2}}}, "ground_state": {"method": "r²SCAN+rVV10", "program": "dft", "energy_above_hull_meV_per_atom": 288, "magnetic_order": "none"}, "notes_on_the_results": {"notes": ["By Löwdin's projections, Cl's p orbital along the axis of Vzz holds 1.27 electrons, and the two across it 1.94 each on average. These counts move charge from anions to cations, so they compare only between sites with like neighbours, and to about 0.03 electron. In our tests such counts followed large changes of a gradient, but not always those of about 10%.", "Where the asymmetry is near 1, Vzz's sign and axis say little.", "The remaining notes are on the crystal's structure and ground state.", "Its volume ends 8% smaller than in the measured structure from which it began. The calculation leaves out thermal and zero-point expansion."]}, "run_times": {"this_property": ["r²SCAN+rVV10 single point with electric field gradients (48 atoms, 90 k-points): 15 s on 16 vCPUs (AMD EPYC).", "r²SCAN+rVV10 single point (48 atoms, 90 k-points): 26 s on 16 vCPUs (AMD EPYC).", "Together these used 11 vCPU-minutes."]}}